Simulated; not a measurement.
{"formula": "Hf4Fe2In5", "space_group": "P2/m", "property": "magnetic ordering temperature, exchange couplings and magnons", "method": {"name": "r²SCAN linear response, with a classical Monte Carlo", "program": "The DFT code and UppASD 6.0.2"}, "notes": ["The spins are turned slightly, with all the electrons free to relax, and the energy is mapped on E = −Σ J e·e over pairs of unit vectors, so a positive J favours parallel spins.", "The Curie–Weiss temperature is much rougher than an ordering temperature, and can have the wrong sign where couplings compete.", "A coupling's neighbours are the number of such pairs that an atom of its first site has, on average.", "An element's sites are numbered as they come in the structure.", "The values leave out spin–orbit coupling.", "The remaining notes are on the crystal's structure and ground state.", "r²SCAN puts the magnetic metals Cr, Fe and Co too low in energy beside many of their compounds, so one that has been made can seem unstable, most of all where that element is among its competing phases.", "r²SCAN can give a metal moments that are too large, or that the real one lacks, and can choose the wrong order."], "caution": "Some of these results are doubtful; see the notes after them.", "structure": {"cell": {"a": 7.515, "b": 3.267, "c": 9.037, "beta": 94.84}, "sites": [["Hf", "2m", 0.3009, 0, 0.5632], ["Hf", "2m", 0.3133, 0, 0.1593], ["Fe", "2n", 0.4246, 0.5, 0.3681], ["In", "1b", 0, 0.5, 0], ["In", "2n", 0.0408, 0.5, 0.3348], ["In", "2n", 0.3477, 0.5, 0.8617]], "relaxed_in": "r²SCAN", "starting_structure": "a calculated one, made by putting other elements into a structure from the Materials Project or the Crystallography Open Database and relaxing it with the learned potential PET-OMat"}, "values": {"curie_temperature_K": 263, "mean_field_temperature_K": 620, "curie_weiss_temperature_K": 620, "model_keeps_the_order": true, "magnon_bandwidth_meV": 713, "spin_wave_stiffness_meV_Å2": 704, "exchange_stiffness_pJ_per_m": 2.3, "mean_spins_with_what_they_induce_μB": {"Fe": 0.91}, "chief_couplings": [{"pair": "Fe–Fe", "distance_Å": 2.55, "neighbours": 1, "J_meV": 102.3}, {"pair": "Fe–Fe", "distance_Å": 3.27, "neighbours": 2, "J_meV": 24.9}, {"pair": "Fe–Fe", "distance_Å": 4.14, "neighbours": 2, "J_meV": -9.4}, {"pair": "Fe–Fe", "distance_Å": 6.53, "neighbours": 2, "J_meV": 8.5}, {"pair": "Fe–Fe", "distance_Å": 6.84, "neighbours": 1, "J_meV": 1.8}, {"pair": "Fe–Fe", "distance_Å": 7.01, "neighbours": 2, "J_meV": -2.8}, {"pair": "Fe–Fe", "distance_Å": 7.51, "neighbours": 2, "J_meV": 1.8}]}, "ground_state": {"method": "r²SCAN", "program": "dft", "energy_above_hull_meV_per_atom": 7, "magnetic_order": "ferromagnetic"}, "notes_on_the_results": {"notes": ["In this calculation it is a metal. The moments on Hf1 (0.26 μB) and Hf2 (0.20 μB) count as induced, and not as spins. Induced moments are by Hirshfeld's partitioning.", "All of one atom's couplings add up to: Fe +160 meV. The model fades them out between 12 and 24 Å, and each sum is of the faded ones, though the chief couplings are given whole.", "In the model this order is stable against every small turn, so no spiral, canting or other order lies lower.", "Moments this small change their size as they turn, which the model leaves out, so the temperatures may be wrong by a factor of two or more.", "The magnons are from linear spin-wave theory without anisotropy. Their stiffness is the geometric mean of three principal values that run from 400 to 1300 meV Å². The higher magnons would be broadened by the electrons' spin flips. The model holds these small moments at a fixed size, so its magnons may be far off.", "The response is on a k-mesh of 400 points, with a smearing of 0.1 eV.", "A metal's distant couplings converge slowly. In our test on 142 metals of up to 16 atoms, by the force theorem, a k-mesh 1.5 times as fine, with the couplings faded out by 36 Å, changed the mean-field temperature by a median 1%. It changed those stiffnesses and magnon speeds that we would give as values by a median 3%, and one in ten by over 14%, and it reversed the order's stability against small turns in 9 of the metals."]}, "run_times": {"this_property": ["r²SCAN single point (11 atoms, 72 k-points, spin-polarised, light settings): 19 s on 4 vCPUs (AMD EPYC).", "r²SCAN single point with exchange couplings (11 atoms, 400 k-points, spin-polarised): 7.4 min on 16 vCPUs (Intel Xeon).", "UppASD, classical Heisenberg Monte Carlo temperature scan with the model's ground state and spin waves (2 spins and 518 couplings per cell, supercells of some thousands of spins): 7.4 min on 2 vCPUs (AMD EPYC).", "Together these used 2.2 vCPU-hours."]}}